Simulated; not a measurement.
{"material": "amorphous Sb₃₉Se₆₁", "nominal_atomic_percent": {"Sb": 39.0, "Se": 61.0}, "how_its_cells_were_made": "A learned potential (a NEP) cooled 6 melts of about 100 atoms (starting temperature 1200 K) at 0.7 K/ps, under 0.3 GPa, and another, PET-MAD, annealed them. VASP, in r²SCAN+rVV10 without spin, then relaxed each glass's atoms and volume at 0 K. The melts were cooled under a load, which was chosen to bring six trial glasses near their measured densities. So fast a quench leaves more disorder than a real glass has, and the composition may really crystallise or unmix.", "remarks": ["Some of these results are doubtful; see the notes after them."], "cell": "Number 3 of 5. One cell's values scatter about the glass's.", "atoms_in_the_cell": {"Sb": 38, "Se": 60}, "structure": {"method": "A learned potential's quench, last relaxed in r²SCAN+rVV10 by our DFT code.", "cubic_cell_side_angstrom": 14.395, "positions_angstrom": {"Sb": [[6.73, 1.04, 7.15], [0.08, 8.34, 12.03], [11.54, 4.7, 8.13], [1.91, 13.14, 6.55], [7.13, 10.68, 8.96], [8.73, 6.51, 1.69], [11.73, 9.82, 0.44], [3.55, 13.34, 0.54], [6.92, 6.86, 6.8], [5.57, 13.18, 4.2], [14.02, 1.37, 9.34], [5.41, 9.2, 4.04], [1.29, 5.54, 14.23], [6.33, 13.25, 12.04], [1.05, 9.88, 4.84], [10.17, 12.87, 12.96], [1.01, 1.55, 13.03], [12.21, 9.18, 7.09], [14.24, 5.05, 5.73], [12.52, 13.18, 5.75], [9.56, 1.81, 10.24], [5.91, 3.72, 3.17], [7.81, 7.52, 11.54], [3.55, 6.64, 10.97], [3.81, 10.34, 11.13], [2.26, 2.38, 2.35], [0.32, 12.07, 10.28], [13.05, 2.58, 1.52], [3.13, 2.78, 7.49], [1.25, 10.01, 0.98], [12.17, 7.15, 3.77], [10.84, 9.1, 10.91], [6.42, 4.0, 9.98], [10.77, 12.3, 8.95], [5.4, 6.36, 0.2], [9.48, 0.09, 1.78], [3.42, 8.02, 7.47], [10.12, 3.16, 4.37]], "Se": [[0.16, 0.4, 5.6], [0.9, 7.86, 6.47], [6.86, 3.18, 0.77], [12.63, 10.62, 12.45], [2.99, 2.83, 14.25], [13.76, 11.57, 7.43], [12.22, 3.08, 6.14], [10.96, 6.82, 6.06], [1.49, 2.61, 10.71], [9.55, 11.28, 0.52], [11.28, 4.78, 2.69], [6.82, 8.3, 1.29], [7.72, 5.47, 3.92], [11.28, 0.93, 3.62], [2.94, 5.62, 8.61], [13.68, 7.31, 14.36], [10.02, 7.65, 12.92], [5.29, 1.56, 9.88], [8.31, 13.08, 9.26], [11.55, 0.0, 0.16], [12.67, 9.8, 4.6], [6.9, 11.32, 3.12], [4.61, 6.65, 5.54], [0.38, 4.26, 2.56], [4.86, 11.98, 9.37], [0.46, 0.61, 1.73], [8.32, 3.57, 11.7], [11.9, 3.03, 10.31], [10.07, 10.7, 7.03], [10.07, 8.42, 2.81], [12.76, 7.5, 10.29], [1.13, 5.83, 11.57], [3.72, 0.6, 6.09], [9.06, 2.72, 1.46], [9.08, 7.31, 9.33], [7.54, 0.47, 4.72], [2.02, 9.37, 9.43], [2.12, 3.92, 5.36], [5.56, 3.4, 6.77], [14.12, 5.0, 8.31], [2.08, 11.93, 12.26], [1.56, 8.27, 2.9], [3.87, 10.26, 6.05], [5.12, 0.29, 2.11], [4.77, 0.97, 12.11], [13.24, 14.08, 11.18], [8.66, 2.79, 7.97], [13.5, 11.35, 1.69], [8.2, 0.12, 13.43], [3.36, 7.75, 13.92], [5.71, 8.03, 8.89], [4.7, 4.53, 11.93], [5.32, 11.74, 13.91], [4.11, 5.37, 2.28], [7.5, 9.04, 5.54], [2.84, 11.62, 2.35], [11.26, 0.08, 7.63], [13.71, 3.53, 13.48], [7.6, 10.16, 11.5], [1.9, 13.82, 9.08]]}}, "density": {"method": "The volume that VASP's r²SCAN+rVV10 gave after the learned potential's quench.", "known_error": "It was about 4% under the measured density in 32 chalcogenide glasses and films.", "g_per_cm3": 5.21}, "thermal_conductivity": {"method": "Calculated by the harmonic theory of Allen and Feldman, in r²SCAN+rVV10 without spin, by our plane-wave PAW DFT code. That relaxed the cell's atoms again at its volume, to 0.003 eV/Å, and found its force constants by perturbation theory, at 300 eV and Γ. They were interpolated to 4×4×4 wavevectors. The long-ranged forces of the Born charges are left out in this cell, where the filled and empty levels at that k-point, which may be a defect's, lie within 0.5 eV, and the levels there are smeared by 0.05 eV. A mode's diffusivity sums its couplings to the others by the heat flux, and we gave that sum's delta function a Gaussian's standard deviation of 0.34 meV, which is four spacings of the lower half of the modes. The modes have Bose–Einstein statistics, and the structure is frozen at every temperature. Anharmonicity, the long free paths of sound waves, any electrons' heat and a film's interfaces are left out.", "known_error": "It usually reads low, and it failed its check on changes. For about 35 chalcogenide glasses and films at room temperature, it gave a median of about 0.75 of the measured value, and 0.6 to 1.15 for eight in ten. Most bulk selenides read about 0.7, as did Ge₂Sb₂Te₅, the best-measured film, while one laboratory's films and two Te-rich glasses mostly read high. It followed the changes among bulk Ge–Ga–Se glasses, but among like tellurides it did worse than assuming none. Other temperatures are unchecked, and many such glasses soften or crystallise below 600 K.", "at_300_k_w_per_m_k": 0.173, "along_x_y_and_z_at_300_k_w_per_m_k": [0.183, 0.162, 0.175], "by_temperature_w_per_m_k": {"100 K": 0.154, "150 K": 0.165, "200 K": 0.17, "250 K": 0.172, "300 K": 0.173, "400 K": 0.175, "500 K": 0.176, "600 K": 0.176}}, "notes_on_the_results": {"remarks": ["1 of the 6 melts ended with crystallites or stacked layers, and is left out."]}, "run_times": ["r²SCAN+rVV10 relaxation, perturbation theory and Allen–Feldman sums in our DFT code (98 atoms): 1,033 s on 16 vCPUs (AMD EPYC)."]}